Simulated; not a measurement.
{"formula": "Mg2Ni5GeB2", "space_group": "P4/mbm", "property": "optical response and colour of a metal", "method": {"name": "r²SCAN", "program": "dft", "known_error": "In our tests on 21 metals, its reflectance near 633 nm missed the measured one by 4 percentage points in the median, but by 19 to 28 in copper, TiN and AuAl₂, and in an earlier test by 38 in VN."}, "notes": ["The spectrum is that of independent particles, without local fields or spin–orbit coupling. The free electrons' damping isn't calculated, but taken as 0.1 eV. The transitions between bands are smeared by 0.1 eV, and their lifetimes, which would smooth peaks and dips, are left out.", "A reflectance is a flat surface's at normal incidence, and the colour is that of its mirror reflection in daylight. They and ε are means over polarisations. The film is free-standing and has that mean ε, and the sunlight is AM1.5G. The sphere is far smaller than the wavelength, and a value for a range is a mean over photon energy.", "The lowest plasmon is taken as the first energy at which ε₁ rises through zero with an ε₂ under 2, or under 5 if that zero is sharp. The strongest peak of energy loss can lie far higher. Over 8 eV ε₁ often grazes zero, so the plasmon can be many eV wide, and another zero could have counted. Its energy hasn't been tested against measurement."], "structure": {"cell": {"a": 8.64, "c": 2.924}, "sites": [["Mg", "4g", 0.1763, 0.6763, 0], ["Ni", "2c", 0, 0.5, 0.5], ["Ni", "8j", 0.0687, 0.2214, 0.5], ["Ge", "2a", 0, 0, 0], ["B", "4g", 0.3798, 0.8798, 0]], "relaxed_in": "r²SCAN", "starting_structure": "a calculated one from the Alexandria database"}, "values": {"unscreened_plasma_energy_of_free_electrons_eV": 4.22, "least_unscreened_plasma_energy_over_polarisations_eV": 3.36, "polarisation_of_plasmon_and_onset": "along c", "lowest_plasmon_eV": 15.12, "interband_onset_eV": null, "reflectance_percent": {"450 nm": 49, "550 nm": 52, "633 nm": 54, "650 nm": 54}, "permittivity_at_633_nm": {"ε1": -2.8, "ε2": 16}, "interband_ε2": {"0.5 eV": 64, "0.75 eV": 39, "1 eV": 38, "1.25 eV": 25, "1.5 eV": 18, "2 eV": 16, "3 eV": 8.8, "5 eV": 9.8}, "plasmonic_quality_−ε1/ε2_at_633_nm": 0.17, "colour_CIELAB": {"L*": 77, "a*": 0, "b*": 4, "C*": 4}, "sunlight_absorbed_by_an_opaque_piece_percent": 41, "daylight_through_a_10_nm_film_percent": 30, "width_of_hyperbolic_range_eV": 0.0, "absorption_of_a_small_sphere_in_water_um2_per_um3": {"400 to 700 nm": 21, "700 to 1350 nm": 6.2}, "mean_interband_ε2_from_800_to_2500_nm": 35}, "ground_state": {"method": "r²SCAN", "program": "dft", "energy_above_hull_meV_per_atom": 45, "magnetic_order": "none"}, "notes_on_the_results": {"notes": ["The free electrons' plasma energy is 4.22 eV (3.4 across c and 5.6 along c). The plasmon is given for light polarised along c, where the crystal conducts best. That polarisation's ε₁ first rises through zero at 3.37 eV, but with an ε₂ of 9.0 that is too damped to count as a plasmon. The lowest zero that is sharp, or has little loss, is the plasmon at 15.12 eV.", "Up to 8 eV, the mean ε₂ of the transitions between bands has a local peak of 9.8 at 4.9 eV. For light polarised along c, the ε₂ of the transitions between bands is already over 1 at 0.3 eV, the lowest energy that is looked at, so no onset is given. A clear window, in which it stays under 1 just above the plasmon, is looked for only where the plasmon lies under 5 eV.", "At 633 nm, by axis, ε is 0.13 + 16i across c and −8.6 + 18i along c. Depending on the polarisation, it reflects 49% across c and 63% along c, a contrast of 14 points.", "The absorption of a small sphere of it in water has no strong, clear peak between 0.5 and 5 eV, but rises to 48 μm² per μm³ by 5 eV. The sphere's plasmon needs ε₁ near −3.5 and a small ε₂.", "From 3.59 eV to 4.02 eV, ε₁ is negative for one polarisation and positive for another, and that is the widest of several such stretches. But to count as hyperbolic it has to be larger in size than ε₂ in both, and no such range is 0.05 eV wide. Within that stretch it comes nearest at 3.88 eV, where ε is 3.5 + 8.6i across c and −0.72 + 8.9i along c."]}, "run_times": {"this_property": ["r²SCAN single point with independent-particle optics (20 atoms, 288 k-points, 144-point k-mesh for the optics, 256 bands, k·p interpolation between the k-points): 3.8 min on 4 vCPUs (Intel Xeon)."]}}